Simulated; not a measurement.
{"formula": "Lu2O3", "space_group": "Ia-3", "property": "core-level shift in X-ray photoemission", "of": {"line": "Lu 4d", "reference": "lutetium, in space group 194"}, "method": {"name": "r²SCAN without spin–orbit coupling, with a core electron taken out of one atom in a supercell of 40 atoms, and the valence electrons relaxed (ΔSCF). Our own script subtracts the reference crystal's result", "program": "VASP 6.6.1, with our DFT code and pydefect 0.10.1 for a charged supercell's images", "known_error": "We have set no line of Lu against a measurement, and it may miss by more than other elements' did. In our tests on 16 lines of oxides with a gap, 11 shifts were 0.4 to 1.5 eV above the measured ones, by 1.1 on average, and the others, which were Ti's and those of the narrow-gap Bi₂O₂Se, were up to 0.8 below them."}, "notes": ["The hole leaves the supercell charged. The screening part includes a correction of +0.65 eV for its periodic images, with the electrons' permittivity of 3.9 that our DFT code gives in r²SCAN.", "Counted from the valence band's top, as the known error's measurements of such crystals are too, a shift tells as much of that top as of the atom's charge. Counted from the Fermi level, as most spectra are, the line would lie higher by up to that top's real distance from the conduction band. The top is r²SCAN's, whose error differs between kinds of state, so a small shift between two crystals with unlike tops may be the functional's.", "The f states of Lu are treated as ordinary bands, without spin–orbit coupling or a correction for their correlation. If they lie at the valence band's top, the energy, which is counted from there, is less sure than usual.", "The sites of Lu are numbered as the structure lists them, and a value without a site is the mean over its atoms.", "A positive shift is a higher binding energy than the reference's. The initial-state part is from the level's depth in the ground state, and the screening part is positive where the hole is screened less well than in the reference. Satellites, vibrations and surfaces are left out.", "The level's depth is from the crystal's own cell, and the screening part from two runs of the supercell with the same settings, with the hole and without. There the hole's atom is a species of its own, and the others may have softer PAW files.", "The reference was calculated at its structure as relaxed in r²SCAN.", "The remaining notes are on the crystal's structure and ground state.", "The gap in r²SCAN is typically 20 to 30% too narrow, by our tests."], "caution": "The crystal's structure or ground state is in some doubt; see the notes after the results.", "structure": {"cell": {"a": 10.359}, "sites": [["Lu", "8a", 0, 0, 0], ["Lu", "24d", 0.2831, 0, 0.25], ["O", "48e", 0.0975, 0.1417, 0.6299]], "relaxed_in": "r²SCAN", "starting_structure": "a calculated one from the Materials Project"}, "values": {"binding_energy_shift_eV": -1.48, "initial_state_part_eV": -3.51, "screening_part_eV": 2.04, "binding_energy_shift_by_site_eV": {"Lu1": -1.41, "Lu2": -1.5}, "initial_state_part_by_site_eV": {"Lu1": -3.47, "Lu2": -3.52}, "screening_part_by_site_eV": {"Lu1": 2.07, "Lu2": 2.02}, "counted_from": "the valence band's top", "reference_counted_from": "the Fermi level"}, "ground_state": {"method": "r²SCAN", "program": "our DFT code", "energy_above_hull_meV_per_atom": 0, "magnetic_order": "none"}, "notes_on_the_results": {"notes": ["Only the shift is given, since we have no measured line of the reference to set a scale.", "The remaining notes are on the crystal's structure and ground state.", "Learned potentials relaxed some other structures of this formula and put them higher, and DFT didn't calculate them, so one may still be lower."]}, "run_times": {"this_property": ["Our DFT code, r²SCAN DFPT permittivity and Born charges with their ground state (40 atoms, 3×3×3 k-mesh, 3×3×3 k-mesh for the density and further k-points of its own for the field's response): 56 s on 16 vCPUs (AMD EPYC).", "pydefect, image-charge correction: 2 s on 4 vCPUs (AMD EPYC).", "Its runs, timed or not, include those on its reference."]}}